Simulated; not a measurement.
{"formula": "In7GaP8", "space_group": "F-43m", "property": "electric field gradients and quadrupole couplings", "method": {"name": "r²SCAN+rVV10", "program": "dft", "known_error": "In our tests on 74 crystals, 83 quadrupole couplings of various elements lay typically 10% from the measured ones, and within 25% four times in five, though small ones can be far off."}, "notes": ["The gradients are for atoms at rest. Vzz is the tensor's principal value of largest size. A coupling is the size of eQVzz/h, for the isotope's tabulated quadrupole moment Q (Stone, IAEA, INDC(NDS)-0833, 2021). A site's number counts its element's sites in the structure's order.", "Spin–orbit coupling is left out, which can move the gradients at and beside In. In our tests it moved some heavy elements' by next to nothing, and Bi's in Bi₂Se₃ by over half."], "caution": "Some of these results are doubtful; see the notes after them.", "structure": {"cell": {"a": 11.661}, "sites": [["In", "4a", 0, 0, 0], ["In", "24g", 0.0004, 0.25, 0.25], ["Ga", "4b", 0.5, 0.5, 0.5], ["P", "16e", 0.3804, 0.3804, 0.3804], ["P", "16e", 0.875, 0.875, 0.875]], "relaxed_in": "r²SCAN+rVV10", "starting_structure": "an ordered model of a disordered alloy, made by putting other elements into a structure from the Materials Project or the Crystallography Open Database and relaxing it with the learned potential PET-OMat"}, "values": {"sites": {"In1": {"Vzz_1e21_V_per_m2": 0.0}, "In2": {"Vzz_1e21_V_per_m2": -1.6, "asymmetry": 0.99, "isotope": "115In", "quadrupole_coupling_size_MHz": 29.9, "highest_NQR_line_MHz": 4.56}, "Ga": {"Vzz_1e21_V_per_m2": 0.0}, "P1": {"Vzz_1e21_V_per_m2": 1.27, "asymmetry": 0.0}, "P2": {"Vzz_1e21_V_per_m2": -0.052, "asymmetry": 0.0}}}, "ground_state": {"method": "r²SCAN+rVV10", "program": "dft", "energy_above_hull_meV_per_atom": 14, "magnetic_order": "none"}, "notes_on_the_results": {"notes": ["By Löwdin's projections, In2's p orbital along the axis of Vzz holds 0.57 electrons, and the two across it 0.56 each on average. These counts move charge from anions to cations, so they compare only between sites with like neighbours, and to about 0.03 electron. In our tests an imbalance of under 0.2 electron followed the gradient poorly.", "Where the asymmetry is near 1, Vzz's sign and axis say little.", "The remaining notes are on the crystal's structure and ground state.", "At its size, the gap in r²SCAN+rVV10 is typically 20 to 40% too narrow, by our tests, and can be under half the real one."]}, "run_times": {"this_property": ["r²SCAN+rVV10 single point with electric field gradients (16 atoms, 5×5×5 k-mesh): 17 s on 4 vCPUs (AMD EPYC).", "r²SCAN+rVV10 single point (16 atoms, 5×5×5 k-mesh): 20 s on 4 vCPUs (AMD EPYC).", "Together these used 2.5 vCPU-minutes."]}}